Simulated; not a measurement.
{"formula": "Tm2ZnS4", "space_group": "Pnma", "property": "relaxed structure and ground state", "method": {"name": "PBEsol", "program": "our DFT code", "in_general": "The crystal is relaxed with density functional theory in our DFT code, a plane-wave PAW code, using PBEsol, a GGA functional, with spin. DFT starts from a learned potential's guess (PET-MAD or PET-OMat) where that lies near the starting structure, and from the starting structure too where the guess goes far. A few collinear magnetic orders are tried wherever a moment survives, and the relaxation keeps the starting symmetry unless such an order lowers it. All this is at 0 K, for perfectly ordered crystals, without zero-point energy, spin–orbit coupling, a Hubbard U or long-range dispersion forces.", "caveats": ["Tm's empty 4f level may really lie below the conduction band, and narrow the gap.", "Holding 4f in the core can leave false steps in formation energy against La and Lu, which keep it in the valence. We haven't measured them in PBEsol. A frozen 4f shell overstates the lanthanides' contraction. In our r²SCAN tests against measured cells, insulators' volumes were typically 2% too large with Pr or Nd and 1 to 2% too small with Dy to Tm, against 0.5% too large with Y, La or Lu.", "Our PAW files hold the 4f electrons of Tm in the core, as those of a trivalent ion, so its 4f moments and levels are left out unless a method treats that shell by name."]}, "notes": ["Tm is calculated as trivalent, with its 4f electrons held in the core, so their moment and levels are left out. Its PAW file is pslibrary's, regenerated by Quantum ESPRESSO 7.5's atomic code with an added f projector that was set by agreement with VASP.", "Holding 4f in the core can leave false steps in formation energy against La and Lu, which keep it in the valence. We haven't measured them in PBEsol. A frozen 4f shell overstates the lanthanides' contraction. In our r²SCAN tests against measured cells, insulators' volumes were typically 2% too large with Pr or Nd and 1 to 2% too small with Dy to Tm, against 0.5% too large with Y, La or Lu. Tm's empty 4f level may really lie below the conduction band, and narrow the gap."], "values": {"volume_Å3_per_atom": 22.47, "density_g_per_cm3": 5.61, "formation_energy_eV_per_atom": -1.73, "band_gap_eV": 2.2, "least_direct_gap_eV": 2.2, "magnetic_order_without_4f_moments": "none"}, "structure": {"cell": {"a": 13.189, "b": 7.691, "c": 6.202}, "sites": [["Tm", "4a", 0, 0, 0], ["Tm", "4c", 0.2352, 0.25, 0.4958], ["Zn", "4c", 0.4084, 0.25, 0.9086], ["S", "4c", 0.0716, 0.25, 0.7453], ["S", "4c", 0.4101, 0.25, 0.2744], ["S", "8d", 0.1689, 0.5112, 0.2419]], "relaxed_in": "PBEsol", "starting_structure": "a measured one from the Crystallography Open Database", "before_relaxation": {"space_group": "Pnma", "cell": {"a": 13.308, "b": 7.769, "c": 6.285}, "sites": [["Tm", "4a", 0, 0, 0], ["Tm", "4c", 0.2335, 0.25, 0.4944], ["Zn", "4c", 0.4074, 0.25, 0.9141], ["S", "4c", 0.0703, 0.25, 0.745], ["S", "4c", 0.41, 0.25, 0.279], ["S", "8d", 0.1682, 0.5129, 0.2421]]}}, "measured": ["Measured at an unlisted temperature: a = 13.308 Å, b = 7.769 Å and c = 6.285 Å (Lemoine et al., Acta Crystallographica C, 1990; COD 9007748). The relaxed volume is 3.2% smaller. In the measured cell, the relaxed fractional coordinates put every atom within 0.04 Å of its measured place."], "notes_on_the_results": {"notes": ["Relaxed Tm₂ZnS₄: space group Pnma, 28 atoms in the primitive cell, 22.47 Å³ per atom, 5.61 g/cm³", "Neighbours: Tm1 has 6 S (4 at 2.66 and 2 at 2.69 Å) [TmS₆ octahedron, angles 84 to 96°]. Tm2 has 6 S (1 at 2.66, 1 at 2.68 and 4 at 2.70 Å) [TmS₆ octahedron, angles 84 to 96°]. Zn has 4 S (1 at 2.27, 2 at 2.34 and 1 at 2.36 Å) [ZnS₄ tetrahedron, angles 103 to 116°]. S1 has 1 Zn at 2.36 Å and 3 Tm at 2.66 Å. S2 has 1 Zn at 2.27 Å and 3 Tm (2 at 2.66 and 1 at 2.68 Å). S3 has 1 Zn at 2.34 Å and 3 Tm (1 at 2.69 and 2 at 2.70 Å). The shortest Tm–Zn distance is 3.40 Å and Tm–Tm 3.85 Å.", "Formation energy: −1.730 eV per atom, from hcp Tm (space group P6_3/mmc), hcp Zn (space group P6_3/mmc) and orthorhombic S₈ (space group Fddd).", "Magnetism: no moments survive from a start with parallel spins. Tm's 4f moment is left out, since its 4f electrons are held in the core.", "Band gap (PBEsol): 2.20 eV, direct, at Γ."]}, "run_times": {"this_calculation": ["The learned potential PET-OMat, first guess at the structure, which DFT may not use (28 atoms): 7 s on 4 vCPUs (Intel Xeon).", "Our DFT code, PBEsol single point, 2 runs (28 atoms): 54 s (64 k-points) and 65 s (18 k-points, spin-polarised) on 4 vCPUs (Intel Xeon).", "Our DFT code, PBEsol relaxation (28 atoms, 18 k-points, 5 steps): 35 s on 16 vCPUs (AMD EPYC).", "Our DFT code, PBEsol single point with band energies (28 atoms, 18 k-points, bands at 36 k-points): 16 s on 16 vCPUs (Intel Xeon).", "Our DFT code, PBEsol single point with band energies (28 atoms, 18 k-points, bands at 4 k-points): 30 s on 4 vCPUs (Intel Xeon).", "Together these used 24 vCPU-minutes."]}}